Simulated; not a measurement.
{"formula": "RuSi64", "space_group": "P-43m", "property": "magnetic ground state among collinear orders", "method": {"name": "r²SCAN", "program": "dft", "known_error": "On insulators without a U in our tests, it told rightly whether a magnet has a net moment or is an antiferromagnet in 124 of 135, missed measured ordered moments by 0.4 μB on average, and gave an order to 9 of 22 that really have none. Its competing phases and elements may have used any of our builds. Put on one zero, their energies agreed within 0.13 meV per atom in nine of ten, but about one magnetic run in fifty ended in another state."}, "notes": ["The moments are spins alone, and a site's is that within a sphere whose radius is about 0.4 of its atom's shortest bond.", "A label such as Si1 counts that element's sites, in the structure's order.", "In an intermetallic compound, boride, carbide or silicide of a transition metal, the gap in r²SCAN can be too wide as well as too narrow."], "caution": "Some of these results are doubtful; see the notes after them.", "structure": {"cell": {"a": 10.895}, "sites": [["Ru", "1a", 0, 0, 0], ["Si", "4e", 0.1294, 0.1294, 0.1294], ["Si", "4e", 0.2526, 0.2526, 0.2526], ["Si", "4e", 0.6249, 0.6249, 0.6249], ["Si", "4e", 0.7497, 0.7497, 0.7497], ["Si", "6f", 0.2501, 0, 0], ["Si", "6g", 0.2501, 0.5, 0.5], ["Si", "12h", 0.2496, 0.5, 0], ["Si", "12i", 0.1252, 0.1252, 0.6258], ["Si", "12i", 0.3756, 0.3756, 0.1245]], "relaxed_in": "r²SCAN", "starting_structure": "a calculated one from the Open Quantum Materials Database"}, "values": {"magnetic_order": "antiferromagnetic", "kind_of_order_is_decided_in_this_method": false, "net_moment_μB_per_formula_unit": 0.0, "site_moments_μB": {"Ru": [0.92, -0.92], "Si1": [0.05, -0.05]}, "list_of_orders": [{"order": "the ground state's order (spins opposed in 1/3 of the Ru–Ru pairs at 10.89 Å)", "energy_meV_per_magnetic_atom": -23}, {"order": "spins opposed in 2/3 of the Ru–Ru pairs at 10.89 Å", "energy_meV_per_magnetic_atom": -22}, {"order": "parallel spins", "energy_meV_per_magnetic_atom": 0}, {"order": "spins opposed in all of the Ru–Ru pairs at 10.89 Å", "energy_meV_per_magnetic_atom": 0.5}]}, "ground_state": {"method": "r²SCAN", "program": "dft", "energy_above_hull_meV_per_atom": 50}, "notes_on_the_results": {"notes": ["Its opposed spins lie so far apart that its lead over parallel ones probably comes from another filling of the orbitals, and not from their coupling, so the kind of order isn't decided.", "By their coarse meshes of k-points, the list's energies can be several meV off.", "Spins are opposed in 1/3 of the Ru–Ru pairs at 10.89 Å and in 2/3 at 15.41 Å. The spins form alternating (100) layers, 10.9 Å apart. With its spins parallel, the net moment is 2.00 μB per formula unit, which counts the spin outside the spheres too.", "This is the lowest state found from five collinear starts. The list's distances and energies, per Ru, are from rougher runs with fewer k-points, on the structure relaxed from parallel spins. With the full k-points, and relaxed only where that promised a gain, this state lies 10.8 meV per Ru below parallel spins. Relaxing this order promised next to no gain, so its structure is the one to which the parallel start relaxed. The list leaves out the state without moments, which lies at +240.", "Other spin states of Ru were relaxed from the one that is given, of a net 2 μB per Ru, with any net moment held. They kept its symmetry, so another distortion could lower them. The state without spin polarisation lies 272 meV per Ru higher, and has no gap, so it may well need such a distortion.", "The ground state leaves out spin–orbit coupling, which is strong on Ru, and can change or remove the moments, and with them the order and any gap."]}}